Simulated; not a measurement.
{"formula": "Cs2KMnF6", "space_group": "I4/mmm", "property": "relaxed structure and formation energy", "method": {"name": "r²SCAN+U (U = 1.7 eV on Mn)", "program": "dft", "known_error": "On oxides and halides with a U in our tests, it missed measured formation enthalpies by 0.03 eV per atom and volumes by 1% on average. Its competing phases and elements may have used one too. Put on one zero, their energies agreed within 0.13 meV per atom in nine of ten, but about one magnetic run in fifty ended in another state."}, "notes": ["A learned potential took the relaxation's first steps, and DFT finished it. No distortion of lower symmetry was looked for, except any that an order of spins or orbitals brings, so the crystal may be unstable against one.", "The hull is built from a list of measured and predicted phases of these elements, in the same method. Most of those were relaxed by a learned potential and then loosely by DFT, which in a few left the potential's cell as it was.", "The energies of the metals with a U, and of O₂, F₂ and Cl₂, each have a shift that is fitted to measured formation enthalpies.", "In our tests on fluorides of Cr and Co, the method favoured the metal's higher valence by about 0.2 eV per metal atom, which bears on the energy above the hull.", "A label such as F1 counts that element's sites, in the structure's order.", "The formation energy is relative to bcc Cs, bcc K, Mn's fitted energy and F₂'s fitted energy.", "In our tests on five chlorides and bromides, the gap in r²SCAN with a U was up to 1.5 eV too narrow. We have tested no fluoride, whose gap may be several eV too narrow.", "r²SCAN+U can choose the wrong magnetic order, or give one to a crystal that really has none."], "caution": "Some of these results are doubtful; see the notes after them.", "structure": {"cell": {"a": 6.293, "c": 9.332}, "sites": [["Cs", "4d", 0, 0.5, 0.25], ["K", "2a", 0, 0, 0], ["Mn", "2b", 0, 0, 0.5], ["F", "4e", 0, 0, 0.2743], ["F", "8h", 0.2893, 0.2893, 0]], "relaxed_in": "r²SCAN+U (U = 1.7 eV on Mn)", "before_relaxation": {"source": "a calculated one from the Materials Project", "space_group": "I4/mmm", "cell": {"a": 6.422, "c": 9.506}, "sites": [["Cs", "4d", 0, 0.5, 0.25], ["K", "2a", 0, 0, 0], ["Mn", "2b", 0, 0, 0.5], ["F", "4e", 0, 0, 0.2745], ["F", "8h", 0.2896, 0.2896, 0]]}}, "values": {"formation_energy_eV_per_atom": -3.024, "energy_above_hull_meV_per_atom": 0, "band_gap_eV": 1.74, "gap_is_direct": false, "least_direct_gap_eV": 1.77, "density_g_per_cm3": 4.26, "volume_Å3_per_atom": 18.48, "magnetic_order": "ferromagnetic", "kind_of_order_is_decided_in_this_method": false, "net_moment_μB_per_formula_unit": 4.0, "dimensions_of_bonding": 3, "is_polar": false, "nearest_neighbours_Å": {"Mn–F": 1.87, "K–F": 2.56, "Cs–F": 3.15}, "neighbours": {"Cs": "12 F (4 at 3.15 and 8 at 3.24 Å) [distorted CsF₁₂ cuboctahedron]", "K": "6 F (2 at 2.56 and 4 at 2.57 Å) [KF₆ octahedron]", "Mn": "6 F (4 at 1.87 and 2 at 2.11 Å) [MnF₆ octahedron, uneven bonds]", "F1": "1 Mn at 2.11 Å, 1 K at 2.56 Å and 4 Cs at 3.15 Å", "F2": "1 Mn at 1.87 Å, 1 K at 2.57 Å and 4 Cs at 3.24 Å"}, "shortest_distances_of_other_pairs_Å": {"Cs–K": 3.92, "Cs–Mn": 3.92}, "lowest_mixture_of_other_formulas": [{"formula": "Cs2MnF5", "space_group": "P4/mmm", "share_of_atoms": 0.8, "formation_energy_eV_per_atom": -3.012, "structure_is_from": "the Materials Project"}, {"formula": "KF", "space_group": "Fm-3m", "share_of_atoms": 0.2, "formation_energy_eV_per_atom": -2.939, "structure_is_from": "the Materials Project"}], "energy_above_that_mixture_meV_per_atom": -27}, "measured": ["Measured: density 4.24 g/cm³ (powder, pycnometry)."], "notes_on_the_results": {"notes": ["Another state ties with parallel spins, which are shown by convention.", "The lowest orders that were compared lie within 1 meV per magnetic atom of each other, so in this method the crystal would order only below about 10 K, if at all, unless other pairs of spins couple more strongly.", "No other structure of this formula was found to lie lower.", "The relaxed crystal is itself among the listed phases, one from the Materials Project, and the Materials Project or the COD lists a sample in its space group.", "The magnetic order is undecided, since the lowest states are too close to rank with confidence.", "Occupations of the d shells' natural orbitals, out of 1 for each spin, with U = 1.7 eV on Mn: Mn, majority 1.00 × 2, 0.99 × 2, 0.34 and minority 0.21, 0.14, 0.08, 0.06 × 2.", "The electrons with a U may settle in several states, and this is the lowest that a search found in this cell.", "The band gap is indirect, from the zone-boundary point k = (0.5, 0, 0.5) to the zone-boundary point k = (0.5, 0.5, 0). Both edges of the gap belong to the majority spin. The least direct gap within one spin lies at the zone-boundary point k = (0.5, 0.5, 0.5). Here k is in the reciprocal axes of the conventional cell."]}, "run_times": {"relaxation_and_ground_state": ["r²SCAN+U single point, 11 runs (spin-polarised): from 5 s (10 atoms, 3×3×3 k-mesh, light settings) to 17 s (20 atoms, 32 k-points, light settings) on 4 vCPUs, summing to 2.0 min.", "r²SCAN+U single point (20 atoms, 108 k-points, spin-polarised): 13 s on 16 vCPUs (AMD EPYC).", "r²SCAN+U search for the lowest filling of the orbitals, 2 runs (10 atoms, 16 k-points, spin-polarised, light settings): 6 to 8 s each on 4 vCPUs (AMD EPYC).", "r²SCAN+U relaxation (10 atoms, 75 k-points, spin-polarised, 8 steps): 25 s on 4 vCPUs (AMD EPYC).", "r²SCAN+U single point with band energies, 2 runs (10 atoms, 6×6×6 k-mesh, spin-polarised): 10 s (bands at 40 k-points) and 11 s (bands at 59 k-points) on 16 vCPUs (AMD EPYC).", "r²SCAN+U single point with band energies (10 atoms, 6×6×6 k-mesh, bands at 10 k-points, spin-polarised): 18 s on 4 vCPUs (AMD EPYC).", "Together these used 21 vCPU-minutes."]}}